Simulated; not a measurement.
{"formula": "Cu10Hg3Zn2Sn5S20", "space_group": "C2", "property": "relaxed structure and formation energy", "method": {"name": "r²SCAN", "program": "dft", "known_error": "On compounds other than oxides and halides in our tests, it missed measured formation enthalpies by 0.06 eV per atom and volumes by 1.6% on average. Its competing phases and elements may have used any of our builds. Put on one zero, their energies agreed within 0.13 meV per atom in nine of ten, but about one magnetic run in fifty ended in another state."}, "notes": ["The values with spin–orbit coupling rest on a further run, with no atom moved. All the others leave it out.", "The hull is built from a list of measured and predicted phases of these elements, in the same method. Most of those were relaxed by a learned potential and then loosely by DFT, which in a few left the potential's cell as it was.", "In our tests the cohesive energies of 22 transition metals missed by 0.4 eV per atom on average, and a compound carries its elements' errors in proportion.", "A label such as Cu1 counts that element's sites, in the structure's order.", "Our list of phases has no other structure of this formula, so none was compared.", "The relaxed crystal is itself among the listed phases, one from the Materials Project.", "r²SCAN puts Cu's and Ag's filled d levels too high, so such a compound's gap is typically 0.6 to 1.1 eV too narrow, and can close."], "caution": "Some of these results are doubtful; see the notes after them.", "values": {"formation_energy_eV_per_atom": -0.458, "energy_above_hull_meV_per_atom": 8, "cohesive_energy_eV_per_atom": 3.43, "band_gap_eV": 0.12, "density_g_per_cm3": 5.22, "volume_Å3_per_atom": 20.71, "magnetic_order": "none", "formation_energy_with_spin_orbit_eV_per_atom": -0.459, "band_gap_with_spin_orbit_eV": 0.09, "dimensions_of_bonding": 3, "is_polar": true, "nearest_neighbours_Å": {"Cu–S": 2.29, "Zn–S": 2.36, "Sn–S": 2.44, "Hg–S": 2.56}, "neighbours": {"Cu1, Cu2, Cu3, Cu4 and Cu5": "4 S at 2.29 to 2.31 Å [CuS₄ tetrahedron, angles 103 to 119°]", "Hg1 and Hg2": "4 S at 2.56 to 2.57 Å [HgS₄ tetrahedron, angles 105 to 113°]", "Zn": "4 S at 2.36 Å [ZnS₄ tetrahedron, angles 104 to 114°]", "Sn1, Sn2 and Sn3": "4 S at 2.44 to 2.45 Å [SnS₄ tetrahedron, angles 102 to 115°]", "S1, S4, S5, S6, S8 and S9": "2 Cu at 2.29 to 2.30 Å, 1 Sn at 2.44 Å and 1 Hg at 2.56 to 2.57 Å", "S2, S3, S7 and S10": "2 Cu at 2.31 Å, 1 Zn at 2.36 Å and 1 Sn at 2.44 to 2.45 Å"}, "shortest_distances_of_other_pairs_Å": {"Cu–Sn": 3.78, "Cu–Zn": 3.8, "Cu–Cu": 3.81, "Zn–Sn": 3.82, "Cu–Hg": 3.84, "Hg–Sn": 3.93}, "lowest_mixture_of_other_formulas": [{"formula": "Cu3SnS4", "space_group": "I-42m", "share_of_atoms": 0.667, "formation_energy_eV_per_atom": -0.435, "structure_is_from": "Alexandria"}, {"formula": "SnS2", "space_group": "P-3m1", "share_of_atoms": 0.125, "formation_energy_eV_per_atom": -0.492, "structure_is_from": "the Materials Project"}, {"formula": "ZnS", "space_group": "F-43m", "share_of_atoms": 0.1, "formation_energy_eV_per_atom": -0.982, "structure_is_from": "the Materials Project"}, {"formula": "HgS", "space_group": "P3_221", "share_of_atoms": 0.067, "formation_energy_eV_per_atom": -0.24, "structure_is_from": "the Materials Project"}, {"formula": "Hg", "share_of_atoms": 0.042}], "energy_above_that_mixture_meV_per_atom": 8}, "structure": {"cell": {"a": 12.218, "b": 5.508, "c": 24.617, "beta": 90.49}, "sites": [["Cu", "4c", -0.0058, 0, 0.2557], ["Cu", "4c", 0.105, 0.5008, 0.6449], ["Cu", "4c", 0.0957, 0.5053, 0.1529], ["Cu", "4c", 0.1979, 0.0042, 0.0504], ["Cu", "4c", 0.202, -0.0039, 0.5485], ["Hg", "2a", 0, 0.5002, 0], ["Hg", "4c", 0.2081, 0.5016, 0.7958], ["Zn", "4c", 0.0949, -0.0017, 0.4031], ["Sn", "2b", 0, 0.4981, 0.5], ["Sn", "4c", 0.1031, 0.0024, 0.8974], ["Sn", "4c", 0.1915, 0.5002, 0.3067], ["S", "4c", 0.0408, 0.7631, 0.8196], ["S", "4c", 0.0352, 0.7576, 0.3295], ["S", "4c", 0.0581, 0.2393, 0.5754], ["S", "4c", 0.0584, 0.2447, 0.0822], ["S", "4c", 0.1274, 0.2681, 0.2284], ["S", "4c", 0.1469, 0.2398, 0.7151], ["S", "4c", 0.1564, 0.7521, 0.4755], ["S", "4c", 0.1652, 0.7648, 0.9755], ["S", "4c", 0.2351, 0.7461, 0.1217], ["S", "4c", 0.2512, 0.7362, 0.6183]], "relaxed_in": "r²SCAN", "before_relaxation": {"source": "a calculated one from the Materials Project", "space_group": "C2", "cell": {"a": 12.359, "b": 5.555, "c": 24.879, "beta": 90.47}, "sites": [["Cu", "4c", 0.0007, 0, 0.2513], ["Cu", "4c", 0.0994, 0.5035, 0.6488], ["Cu", "4c", 0.1002, 0.5018, 0.1501], ["Cu", "4c", 0.1999, 0.0016, 0.05], ["Cu", "4c", 0.1999, 0.0017, 0.5499], ["Hg", "2a", 0, 0.5017, 0], ["Hg", "4c", 0.2004, 0.5015, 0.7994], ["Zn", "4c", 0.0996, 0.0019, 0.4006], ["Sn", "2b", 0, 0.5018, 0.5], ["Sn", "4c", 0.0999, 0.0017, 0.8996], ["Sn", "4c", 0.1983, 0.5017, 0.3027], ["S", "4c", 0.0342, 0.7616, 0.8227], ["S", "4c", 0.0415, 0.7601, 0.3258], ["S", "4c", 0.055, 0.2445, 0.5774], ["S", "4c", 0.0618, 0.2426, 0.0804], ["S", "4c", 0.1338, 0.2653, 0.2246], ["S", "4c", 0.139, 0.241, 0.7185], ["S", "4c", 0.1578, 0.758, 0.4753], ["S", "4c", 0.1655, 0.7615, 0.9764], ["S", "4c", 0.2382, 0.7432, 0.1198], ["S", "4c", 0.2454, 0.7412, 0.621]]}}, "notes_on_the_results": {"notes": ["DFT reaches this structure both by itself and after a learned potential has taken the relaxation's first steps. No distortion of lower symmetry was looked for, except any that an order of spins or orbitals brings, so the crystal may be unstable against one.", "Through its 4 S, each Cu shares corners with 4 Cu (Cu–S–Cu 111 to 119°), 0 to 4 Hg, 0 to 4 Zn and 4 Sn. Through its 4 S, each Hg shares corners with 8 Cu and 4 Sn. Through its 4 S, Zn shares corners with 8 Cu and 4 Sn. Through its 4 S, Sn1 shares corners with 8 Cu and 4 Zn. Through its 4 S, Sn2 shares corners with 8 Cu and 4 Hg. Through its 4 S, Sn3 shares corners with 8 Cu, 2 Hg and 2 Zn.", "The formation energy is relative to fcc Cu, solid Hg, hcp Zn, grey Sn and orthorhombic S₈.", "No moments survive from a start with parallel spins.", "Whether the band gap is direct is left open, since the calculated cell is nearly 5 copies of a smaller one, whose bands it folds together.", "Spin–orbit coupling changes the gap by at most a third, and on average narrows the direct gaps by under a third of the least one, so the bands are taken not to be inverted by it. Its band edges weren't searched for again with spin–orbit coupling, so its gap with that may be too wide."]}, "run_times": {"relaxation_and_ground_state": ["The learned potential PET-MAD, first guess at the structure, which DFT may not use (40 atoms): 15 s on 4 vCPUs (AMD EPYC).", "r²SCAN single point, 3 runs (40 atoms): from 29 s to 56 s (both of those: 15 k-points, spin-polarised) on 16 vCPUs (AMD EPYC), summing to 2.3 min.", "r²SCAN single point, 4 runs (40 atoms): from 60 s (25 k-points, spin-polarised, light settings) to 5.4 min (96 k-points) on 4 vCPUs, summing to 9.3 min.", "r²SCAN single point (40 atoms, 54 k-points): 4 s on one H100 GPU.", "r²SCAN relaxation, 2 runs (40 atoms, 4 steps): 35 s (25 k-points) and 42 s (24 k-points) on 16 vCPUs (AMD EPYC).", "r²SCAN single point with band energies, 2 runs (40 atoms, 36 k-points): 70 s (bands at 5 k-points) and 2.6 min (bands at 58 k-points) on 4 vCPUs.", "r²SCAN single point with band energies (40 atoms, 36 k-points, bands at 5 k-points): 37 s on 16 vCPUs (AMD EPYC).", "r²SCAN+SOC single point with band energies (40 atoms, 25 k-points, bands at 11 k-points): 1.9 min on 16 vCPUs (AMD EPYC).", "Together these used 2.5 vCPU-hours and 4 s of an H100."]}}